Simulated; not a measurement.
{"formula": "K4PbO4", "space_group": "P-1", "property": "band gap under pressure", "method": {"name": "r²SCAN, from cells of slightly less and more volume with the shape and atoms relaxed, at 0 K", "program": "dft", "known_error": "In our tests of r²SCAN on nine mostly stiff crystals without moments, the gap's dE/d ln V was on average 1.0 eV from the measured one and its dE/dP 7 meV per GPa, though a soft crystal's error per GPa can be many times that."}, "notes": ["The slopes leave out spin–orbit coupling, which can change them.", "The remaining notes are on the crystal's structure and ground state.", "The gap in r²SCAN is typically 20 to 30% too narrow, by our tests."], "caution": "Some of these results are doubtful; see the notes after them.", "values": {"gap_slope_with_pressure_meV_per_GPa": 25.4, "gap_slope_with_log_volume_eV": -0.88, "least_direct_gap_slope_with_log_volume_eV": -1.0, "hydrostatic_bulk_modulus_GPa": 34.5}, "structure": {"cell": {"a": 6.586, "b": 6.578, "c": 9.886, "alpha": 71.59, "beta": 79.6, "gamma": 67.54}, "sites": [["K", "2i", 0.2282, 0.4565, 0.1109], ["K", "2i", 0.2446, 0.2593, 0.5224], ["K", "2i", 0.2537, 0.9126, 0.3249], ["K", "2i", 0.2728, 0.0136, 0.9379], ["Pb", "2i", 0.2824, 0.6529, 0.7449], ["O", "2i", 0.0256, 0.7978, 0.8825], ["O", "2i", 0.1321, 0.6587, 0.5762], ["O", "2i", 0.4766, 0.8581, 0.6941], ["O", "2i", 0.4779, 0.3312, 0.8609]], "relaxed_in": "r²SCAN", "starting_structure": "a measured one from the Crystallography Open Database"}, "ground_state": {"method": "r²SCAN", "program": "dft", "energy_above_hull_meV_per_atom": 0, "band_gap_eV": 2.24, "band_gap_with_spin_orbit_eV": 2.25, "magnetic_order": "none"}, "notes_on_the_results": {"notes": ["With 2% less and more volume (steps of 0.02 in ln V), and the shape and atoms relaxed, the pressure changes by +0.72 and −0.66 GPa, which is a bulk modulus of 34.5 GPa. Each 1% of volume changes a by 0.28%, b by 0.26% and c by 0.41%, and the angles too.", "The r²SCAN gap changes by +17 meV when squeezed and by −18 meV when stretched, so dE/d ln V is −0.88 eV and dE/dP is 25.4 meV per GPa.", "The least direct gap changes by +19 meV when squeezed and by −21 meV when stretched, so its dE/d ln V is −1.00 eV and its dE/dP is 29.0 meV per GPa.", "A slope of under 1 eV in the volume is within the method's error, so even its sign is unsure."]}, "run_times": {"this_property": ["r²SCAN relaxation in a fixed cell, 9 runs (18 atoms, 120 k-points): from 24 s (3 steps) to 54 s (5 steps) on 16 vCPUs (AMD EPYC), summing to 4.9 min.", "r²SCAN single point with band energies, 3 runs (18 atoms, bands at 76 k-points): from 11 s (24 k-points) to 16 s (32 k-points) on 16 vCPUs (AMD EPYC), summing to 41 s.", "Together these used 89 vCPU-minutes."]}}